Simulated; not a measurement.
{"formula": "K2SeS2", "space_group": "Cmc2_1", "property": "band gap", "method": {"name": "HSE06, without phonons or spin–orbit coupling, but for the values that name the coupling", "program": "our DFT code", "known_error": "In our tests on 150 semiconductors to which it gave 1 to 4 eV, HSE06 missed the measured gap by 0.3 eV on average, and was up to about 1 eV too narrow in ionic ones."}, "notes": ["HSE06's band edges were sought on its k-mesh, at points where the ground state's bands lie at or near their edges, and where its own levels pointed to a narrower gap. So a place that symmetry doesn't fix is usually taken from those bands, and is only rough.", "Coordinates of k are in the reciprocal axes of the conventional cell."], "structure": {"cell": {"a": 7.349, "b": 9.961, "c": 7.395}, "sites": [["K", "4a", 0, 0.0753, 0], ["K", "4a", 0, 0.3955, 0.2104], ["Se", "4a", 0, 0.2872, 0.6611], ["S", "8b", 0.2374, 0.3417, 0.8372]], "relaxed_in": "r²SCAN+rVV10", "starting_structure": "a calculated one, made by putting other elements into a structure from the Materials Project or the Crystallography Open Database and relaxing it with the learned potential PET-OMat"}, "values": {"band_gap_eV": 1.99, "gap_type": "indirect, but nearly direct", "valence_top_at": "near k = (0.75, 0, 0)", "conduction_bottom_at": "zone-boundary point k = (0, 1, 0)", "least_direct_gap_eV": 2.01, "least_direct_gap_at": "zone-boundary point k = (0, 1, 0)", "band_gap_with_spin_orbit_eV": 1.99}, "ground_state": {"method": "r²SCAN+rVV10", "program": "our DFT code", "energy_above_hull_meV_per_atom": 0, "band_gap_eV": 1.3, "magnetic_order": "none"}, "repeats": [{"of": "relaxation and ground state", "report": ["VASP relaxed K₂SeS₂ again in r²SCAN+rVV10, from our DFT code's structure but with its own starting spins, with VASP's own PAW files and energies of the elements. Our DFT code's values are in brackets.", "It has space group Cmc2_1, with a = 7.338 Å (7.349 Å), b = 9.965 Å (9.961 Å), c = 7.390 Å (7.395 Å), and no atom shifted by more than 0.004 Å within the cell.", "Formation energy: −0.977 eV per atom (−0.974).", "Volume: 27.02 Å³ per atom (27.07).", "Gap in HSE06: 2.00 eV (1.99).", "Gap in r²SCAN+rVV10: 1.30 eV (1.30).", "For the gap, VASP ran HSE06 on a coarse k-mesh. Its gap is corrected by the change in our DFT code's from that mesh to the ground state's, which is under 0.01 eV."], "run_times": {"this_calculation": ["The learned potential PET-OMat, finite-difference Hessian to precondition DFT's relaxation (10 atoms): 9 s on 4 vCPUs (Intel Xeon).", "Our DFT code, HSE06 single point with band energies (10 atoms, 8 k-points, bands at 2 k-points): 10 s on 16 vCPUs (AMD EPYC)."]}}, {"of": "a study of the band edges with spin–orbit coupling", "report": ["VASP calculated the crystal again in r²SCAN with spin–orbit coupling, self-consistently and with no atom moved. VASP's levels were taken at the k-points of our DFT code's edges. The bands without the coupling are our DFT code's, and so is the finding of which levels have opposed spins.", "Band gap with the coupling: 1.31 eV, indirect, from a point near k = (0.75, 0, 0) to the zone-boundary point k = (0, 1, 0). At the conduction edge's k-point the direct gap is only 36 meV wider. Here k is in the reciprocal axes of the conventional cell.", "Without the coupling, neither edge is a threefold level that lies clear of the other bands, so no split-off energy is given.", "Spins at the valence edge: the band's two branches lie 1.4 meV apart. The edge is a valley away from the k-points at which time reversal makes them meet, so it has no linear coefficient.", "Spins at the conduction edge: the band's two branches lie within 1 meV of each other. Near the zone-boundary point k = (0, 1, 0) they part by 2αk, with a linear coefficient α of 0.20 eV Å along [1 0 0] and next to nothing across it."]}], "notes_on_the_results": {"notes": ["At their nearest, the two edges' k-points lie 0.21 Å⁻¹ apart.", "Spin–orbit coupling doesn't change the gap in r²SCAN on this structure, and so is taken not to change HSE06's."]}, "run_times": {"this_property": ["Our DFT code, HSE06 single point with band energies (10 atoms, 64 k-points, bands at 1 k-point): 19 s on 16 vCPUs (AMD EPYC).", "Our DFT code, r²SCAN single point, 2 runs (10 atoms): 9 s (36 k-points) and 18 s (144 k-points) on 4 vCPUs.", "Our DFT code, r²SCAN single point with band energies, 2 runs (10 atoms, 36 k-points): 11 s (bands at 17 k-points) and 17 s (bands at 53 k-points) on 4 vCPUs.", "Our DFT code, r²SCAN+SOC single point with band energies (10 atoms, 36 k-points, with a search for the band edges over many further k-points): 25 s on 16 vCPUs (AMD EPYC).", "Together these used 15 vCPU-minutes.", "Of these, the runs added for a study of the band edges with spin–orbit coupling (methods run: r²SCAN, r²SCAN+SOC) used 10 vCPU-minutes.", "A calculation may also rest on runs that weren't added for it."]}}